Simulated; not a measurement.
{"formula": "Mg2TaN3", "space_group": "C2/c", "property": "surface energy and band edges", "of": {"face": "(2 0 -1)", "termination": "Mg2TaN3, with Mg2TaN3 at 2.18 Å beneath it as cut"}, "method": {"name": "r²SCAN on a slab, with HSE06 for the band edges that are marked so", "program": "dft", "known_error": "In our tests on ten faces, ionisation energies were on average 0.4 eV off in HSE06 and 0.8 in r²SCAN, and up to 1.1 and 1.7 too low (MgO), and seven faces' affinities 0.3 and 0.4 eV off on average, and up to 0.9 and 1.2; the surface energy is untested."}, "notes": ["The cut breaks 11.9 Mg–N (2.20 to 2.23 Å) and 5.9 Ta–N (2.13 Å) bonds per nm², for the two new faces together.", "The slab is bare and stoichiometric. A learned potential (PET-OMat) chose its cut and starting positions, from which r²SCAN relaxed it, with its middle held. A reconstruction may have been missed.", "The values leave out spin–orbit coupling.", "The remaining notes are on the crystal's structure and ground state.", "The gap in r²SCAN is typically 20 to 30% too narrow, by our tests."], "values": {"surface_energy_J_per_m2": 1.08, "ionisation_energy_eV": 4.78, "electron_affinity_eV": 2.78, "ionisation_energy_hse06_eV": 5.18, "electron_affinity_hse06_eV": 2.53, "gap_at_face_eV": 2.0, "tensile_surface_stress_averaged_over_directions_N_per_m": 2.6, "outer_atoms_move_out_from_slab_middle_A": {"N": 0.02, "Mg": 0.01, "Ta": -0.14}}, "structure": {"cell": {"a": 9.463, "b": 6.16, "c": 5.681, "beta": 117.45}, "sites": [["Mg", "8f", 0.1642, 0.08, 0.0759], ["Ta", "4e", 0, 0.4109, 0.25], ["N", "4e", 0, 0.0994, 0.25], ["N", "8f", 0.156, 0.431, 0.0748]], "relaxed_in": "r²SCAN", "starting_structure": "a guess, made by putting other elements into another crystal's structure, and relaxing or resizing it with learned potentials", "slab": {"atoms": 60, "thickness_A": 21.8, "surface_cell": {"a": 6.16, "b": 6.27, "gamma": 119.4}}}, "ground_state": {"method": "r²SCAN", "program": "dft", "energy_above_hull_meV_per_atom": 0, "magnetic_order": "none"}, "run_times": {"this_property": ["The learned potential PET-OMat, first guess at the structure, which DFT may not use (12 atoms): 9 s on 4 vCPUs (AMD EPYC).", "The learned potential PET-OMat, screening and relaxations of candidate slabs, 3 runs (at most 128 atoms): from 67 s (1 face) to 3.1 min (14 faces) on 16 vCPUs, summing to 5.7 min.", "r²SCAN relaxation in a fixed cell, 6 runs (9 k-points, cell with vacuum): from 13 s (36 atoms, 6 steps) to 21 s (60 atoms, 4 steps) on 16 vCPUs (AMD EPYC), summing to 93 s.", "r²SCAN single point, 7 runs (cell with vacuum): from 8 s (36 atoms, 9 k-points) to 22 s (60 atoms, 16 k-points) on 16 vCPUs (AMD EPYC), summing to 1.8 min.", "r²SCAN single point, 5 runs: from 8 s (12 atoms, 96 k-points) to 15 s (36 atoms, 4 k-points, cell with vacuum) on 4 vCPUs (AMD EPYC), summing to 54 s.", "r²SCAN single point with band energies, 3 runs (60 atoms, 16 k-points, cell with vacuum): from 38 s (bands at 22 k-points) to 47 s (bands at 38 k-points) on 16 vCPUs (AMD EPYC), summing to 2.1 min.", "r²SCAN single point with band energies, 2 runs (12 atoms, bands at 1 k-point): 6 s (60 k-points) and 6 s (48 k-points) on 4 vCPUs (AMD EPYC).", "HSE06 single point with band energies (12 atoms, 60 k-points, bands at 5 k-points): 16 s on 16 vCPUs (AMD EPYC).", "HSE06 single point, 3 runs (36 atoms, cell with vacuum): from 25 s (4 k-points) to 36 s (9 k-points) on 16 vCPUs (AMD EPYC), summing to 91 s.", "Together these used 3.5 vCPU-hours.", "These runs were for 3 cuts of its faces together."]}}